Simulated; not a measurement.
{"formula": "Sb6O5F8", "space_group": "P1", "property": "large polarons", "method": {"name": "r²SCAN+rVV10, by Fröhlich's model and Feynman's solution of it, from the band masses, the Born charges and the vibrations at Γ, with the response to a field in r²SCAN", "program": "dft", "known_error": "In our tests on six simple semiconductors and halides, the electrons' coupling lay within 20% of the value that follows from measurements in five (listed by Devreese, arXiv:cond-mat/0004497) and was half of it in CuCl (whose measured phonon we took from memory), and holes, edges of d or f bands and compounds of Pb, Bi or Po weren't tested."}, "notes": ["Spin–orbit coupling is left out. Where an edge is made of the levels of Sb, other than s levels, it can change that carrier's mass severalfold, and the other values change with the mass.", "Masses are in electron masses, at the polar phonons' energy from each band edge, and α is the Fröhlich coupling. The model leaves out short-range forces, which can trap a carrier whatever its α.", "Here k is in the reciprocal vectors of the cell that is given.", "The remaining notes are on the crystal's structure and ground state.", "The gap in r²SCAN+rVV10 is typically 20 to 30% too narrow, by our tests."], "caution": "The crystal's structure or ground state is in some doubt; see the notes after the results.", "structure": {"cell": {"a": 4.159, "b": 5.947, "c": 13.111, "alpha": 83.32, "beta": 86.01, "gamma": 87.27}, "sites": [["Sb", "1a", 0, 0, 0], ["Sb", "1a", 0.0395, 1.0532, 0.2966], ["Sb", "1a", 0.4581, 0.4065, 0.8203], ["Sb", "1a", 0.5528, 0.3713, 0.142], ["Sb", "1a", 0.5599, 0.5384, 0.4972], ["Sb", "1a", 0.9662, 0.9947, 0.6958], ["O", "1a", 0.0618, 0.2623, 0.1582], ["O", "1a", 0.1014, 0.2141, 0.8782], ["O", "1a", 0.5921, 0.195, 0.722], ["O", "1a", 0.5546, 0.0978, 0.2433], ["O", "1a", 0.6017, 0.1884, 0.0221], ["F", "1a", 0.0708, 0.7775, 0.2305], ["F", "1a", 0.1358, 0.5195, 0.719], ["F", "1a", 0.0448, 0.5969, 0.4645], ["F", "1a", 0.5324, 0.8489, 0.4355], ["F", "1a", 0.6546, 0.8001, 0.6428], ["F", "1a", 0.588, 0.4421, 0.3608], ["F", "1a", 0.745, 0.8418, 0.9067], ["F", "1a", 1.0288, 0.1523, 0.5576]], "relaxed_in": "r²SCAN+rVV10", "starting_structure": "a calculated one from the Alexandria database"}, "values": {"electron_frohlich_coupling": 6.92, "electron_polaron_binding_meV": null, "electron_polaron_mass_m_e": null, "hole_frohlich_coupling": null, "hole_polaron_binding_meV": null, "hole_polaron_mass_m_e": null, "mean_longitudinal_polar_phonon_meV": 39}, "ground_state": {"method": "r²SCAN+rVV10", "program": "dft", "energy_above_hull_meV_per_atom": 56, "magnetic_order": "none"}, "notes_on_the_results": {"notes": ["ε∞ is 3.36 and ε₀ is 22.0, and 1/ε∞ − 1/ε₀, as a mean over directions, is 0.233. The longitudinal polar modes that screen most lie between 14 and 83 meV. One mean stands for them only roughly.", "Electrons, at the zone-boundary point k = (0, 0.5, 0): the conductivity mass is 1.8, and α uses ⟨√m⟩² = 2.2. Summed over the polar modes, α is 6.92, and with a mean phonon of 38 meV the length √(ħ/2mω) is 6.8 Å. The polaron is bound by 303 meV, and its mass is 91. With the band's anisotropy, the coupling is taken to add to the polaron's mass as α = 8.68 would in a round band. By direction and band, the masses run from about 0.92 to 8.1 or more, so one mass stands for them only roughly. The polaron's binding and mass count as no value, since so strongly coupled a carrier may well trap itself and hop, which a large polaron's model doesn't describe.", "Holes, at Γ: the conductivity mass is 1.9, and α uses ⟨√m⟩² = 2.7. Summed over the polar modes, α is 7.60, and with a mean phonon of 38 meV the length √(ħ/2mω) is 6.1 Å. The polaron is bound by 344 meV, and its mass is 280. With the band's anisotropy, the coupling is taken to add to the polaron's mass as α = 10.53 would in a round band. By direction and band, the masses run from about 0.96 to 30 or more, so one mass stands for them only roughly. The polaron's binding and mass are unsure, since so strongly coupled a carrier may well trap itself and hop, which a large polaron's model doesn't describe. None of these numbers for the holes counts as a value, since in r²SCAN+rVV10 another valley at a point near k = (0.34, −0.31, 0.01), or a flat stretch of the band, lies within 0.05 eV of their edge, and the model leaves that out.", "The remaining notes are on the crystal's structure and ground state.", "The crystal's relaxation moved far from the starting structure.", "Started from a learned potential's guess instead, DFT relaxes the crystal into another form, with space group P1 and 16.87 Å³ per atom, which is 11 meV per atom lower.", "Another structure of this formula, one from the Materials Project in space group P2_1/c, lies 21 meV per atom below the crystal."]}, "run_times": {"this_property": ["r²SCAN+rVV10 finite-difference Γ-point phonons with their ground state (19 atoms, 32 k-points): 7.7 min on 16 vCPUs (Intel Xeon).", "r²SCAN DFPT permittivity and Born charges with their ground state (19 atoms, 32 k-points, further k-points of its own for the field's response): 23 s on 16 vCPUs (AMD EPYC).", "r²SCAN+rVV10 single point with band energies, 3 runs (19 atoms, 32 k-points): from 7 s (bands at 15 k-points) to 93 s (bands at 189 k-points) on 16 vCPUs, summing to 2.6 min.", "Together these used 2.8 vCPU-hours."]}}